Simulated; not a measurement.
{"formula": "P4S3", "space_group": "Pnma", "property": "relaxed structure and ground state", "method": {"name": "SCAN", "program": "VASP 6.6.1", "in_general": "The crystal is relaxed with density functional theory in VASP, a plane-wave PAW code, using SCAN, a meta-GGA functional, with spin. DFT starts from a learned potential's guess (PET-MAD or PET-OMat) where that lies near the starting structure, and from the starting structure too where the guess goes far. A few collinear magnetic orders are tried wherever a moment survives, and the relaxation keeps the starting symmetry unless such an order lowers it. All this is at 0 K, for perfectly ordered crystals, without zero-point energy, spin–orbit coupling, a Hubbard U or long-range dispersion forces. VASP gives the energies, forces and stresses, and our own optimiser moves the atoms and the cell, with the stress corrected for the finite cutoff."}, "caution": "Some of these results are doubtful; see the notes after them.", "structure": {"cell": {"a": 10.634, "b": 9.661, "c": 14.257}, "sites": [["P", "4c", 0.023, 0.25, 0.0092], ["P", "4c", 0.0706, 0.25, 0.2369], ["P", "4c", 0.2004, 0.25, 0.6841], ["P", "4c", 0.4664, 0.25, 0.9672], ["P", "8d", 0.036, 0.1345, 0.7432], ["P", "8d", 0.2253, 0.134, 0.1647], ["S", "4c", 0.1644, 0.25, 0.5395], ["S", "4c", 0.4254, 0.25, 0.3621], ["S", "8d", 0.0701, 0.5834, 0.3754], ["S", "8d", 0.1475, 0.0841, 0.0343]], "relaxed_in": "SCAN", "starting_structure": "a calculated one from the Materials Project", "before_relaxation": {"space_group": "Pnma", "cell": {"a": 10.702, "b": 9.864, "c": 14.258}, "sites": [["P", "4c", 0.0228, 0.25, 0.0097], ["P", "4c", 0.0797, 0.25, 0.2358], ["P", "4c", 0.208, 0.25, 0.6789], ["P", "4c", 0.4683, 0.25, 0.965], ["P", "8d", 0.048, 0.137, 0.7428], ["P", "8d", 0.2301, 0.1366, 0.16], ["S", "4c", 0.1651, 0.25, 0.5357], ["S", "4c", 0.4315, 0.25, 0.3595], ["S", "8d", 0.0634, 0.5868, 0.3724], ["S", "8d", 0.1475, 0.0875, 0.0318]]}}, "values": {"volume_Å3_per_atom": 26.16, "density_g_per_cm3": 2.0, "formation_energy_eV_per_atom": -0.165, "band_gap_eV": 2.85, "least_direct_gap_eV": 2.88, "magnetic_order": "none"}, "notes_on_the_results": {"notes": ["Relaxed P₄S₃: space group Pnma, 56 atoms in the primitive cell, 26.16 Å³ per atom, 2.00 g/cm³", "Neighbours: P1 and P4 have 3 S at 2.11 Å. P2, P3, P5 and P6 have 1 S at 2.09 to 2.10 Å and 2 P at 2.23 to 2.24 Å. S1, S2, S3 and S4 have 2 P at 2.09 to 2.11 Å (103° apart).", "The strongest bonds, judged by their lengths, form separate P₄S₃ groups, and the shortest contact between those is S–S at 3.67 Å.", "DFT ends in this structure from a learned potential's guess. From the starting structure it ends in a similar one, which isn't clearly lower.", "Formation energy: −0.165 eV per atom, from black P (space group Cmce; measured enthalpies usually start from red P or else from white P, which lies higher) and orthorhombic S₈ (space group Fddd).", "Magnetism: no moments survive from a start with parallel spins.", "Band gap (SCAN): 2.85 eV, indirect, from Γ to a point near k = (0, 0.29, 0). At their nearest, the two edges' k-points lie 0.19 Å⁻¹ apart. The least direct gap is 2.88 eV, at Γ. Here k is in the reciprocal axes of the conventional cell."]}, "run_times": {"this_calculation": ["The learned potential PET-MAD, first guess at the structure, which DFT may not use (56 atoms): 13 s on 4 vCPUs (Intel Xeon).", "VASP, SCAN single point, 2 runs (56 atoms, 4 k-points, spin-polarised, light settings): 6.2 to 7.1 min each on 16 vCPUs.", "The learned potential PET-OMat, finite-difference Hessian to precondition DFT's relaxation, 5 runs (56 atoms): 11 to 20 s each on 4 vCPUs, summing to 81 s.", "VASP, SCAN relaxation, 3 runs (56 atoms, 4 k-points): from 41 min (13 steps) to 63 min (17 steps) on 16 vCPUs (AMD EPYC), summing to 2.5 h.", "VASP, SCAN relaxation, 2 runs (56 atoms, 3×3×3 k-mesh, 4 steps): 18 to 19 min each on 32 vCPUs.", "VASP, SCAN single point with band energies (56 atoms, 8 k-points, bands at 45 k-points): 42 min on 16 vCPUs (AMD EPYC).", "Together these used 75 vCPU-hours."]}}